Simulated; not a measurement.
{"formula": "C", "crystal": "diamond", "space_group": "Fd-3m", "property": "how much a point defect lowers the lattice thermal conductivity", "of": {"defect": "F between the atoms", "charge": -1, "unpaired_electrons": 0, "masses_amu": {"F": 19.0}, "1e20_per_cm3_as_percent_of_the_atoms": 0.056}, "series": ["Defects between the atoms in diamond, at a charge of −1, as scatterers of heat", "F between the atoms in diamond, at each charge, as a scatterer of heat", "F between the atoms in different crystals, at a charge of −1, as a scatterer of heat"], "method": {"programs": "VASP 6.6.1 for the forces, phono3py 4.13 for three-phonon scattering and the Boltzmann equation, FourPhonon 1.3 for four-phonon scattering, and our own scripts for the sum over the three lowest branches, isotope scattering (by Tamura's formula), relaxations, force constants and T-matrix", "steps": ["The defect's spin and starting structure were taken from a separate search of ours in VASP, among several structures. By that search's energies in r²SCAN, set against HSE06's band edges, this is its stable charge for Fermi levels from 5.04 to 5.3 eV above the valence-band top, in a gap of 5.3 eV.", "It was relaxed in r²SCAN in supercells of 64 and 216 sites, and from r²SCAN's structure in HSE06 and in PBEsol in 64, each at that method's own lattice constants, in a uniform background charge. Since one k-point can distort a defect in the small supercell, r²SCAN relaxed it there with 4 symmetric ones, and the force that one alone then leaves was taken out of the other two methods' relaxations. Its distances and stretching constants are given for the large supercell in r²SCAN, and for the small one in the other two.", "In each of those, force constants were calculated for the guest and its first neighbours, and for any far-moved or spin-bearing atoms and their neighbours, by moves of ±0.02 Å, with symmetry used for equivalent atoms. In r²SCAN's small supercell that was done for the nearest 17 atoms, out to about the second neighbours, and every method takes the outer ones' part from there. HSE06 and PBEsol take the change from the small supercell to the large one from r²SCAN. Further out, to about 7 Å, the change in the force constants comes from the defect's strain and the pure crystal's third-order constants.", "Each phonon's rate of scattering is the T-matrix's, which holds to all orders for one defect in an endless crystal (after Mingo and others, 2010). It's averaged over the defect's orientations, multiplied by the concentration, and added to the phonon's other rates. A rate that is given for a frequency is a weighted mean over the phonons within about 12% of it, each scaled to it as the fourth power (or within about 20% and as the square, for the pure crystal's). So near a sharp resonance it can be far from the rate at that very frequency. Mass and bonds interfere, so their separate parts don't add up to the whole. A resonance here is a frequency at which one scattering channel's phase shift rises through an odd multiple of π/2, where that channel scatters as strongly as it can. It may be sharp or very broad, and is counted only if the shift goes on by at least 0.1π before it falls back. The shifts are found with the crystal's spectrum smoothed over about 0.2% of its highest frequency, so a resonance that needs a sharper feature of that spectrum, such as a flat band's edge, isn't counted. In 200 tests on coarser grids of frequencies and wavevectors, 96% gave the same result within 3%. In the others the lowest resonance moved by up to 60%, or was found on only one grid.", "The pure crystal was relaxed in each method, at 0 K and with no thermal expansion. HSE06's was relaxed in r²SCAN with the hybrid's change in the forces and stress added, as found in a supercell of 64 atoms.", "Its harmonic force constants come from moving each atom by ±0.02 Å, in r²SCAN in a supercell of 216 atoms. HSE06's and PBEsol's are those, plus the method's own difference from r²SCAN in 64 atoms. Each supercell has one k-point, away from Γ, and a cutoff of 420 eV.", "Its third- and fourth-order constants were fitted to the forces in small, randomly shaken supercells, in r²SCAN and in PBEsol. HSE06 has no fit of its own. It takes r²SCAN's, with the third order multiplied by 1.06, the ratio of the two methods' cubic forces in one shaken supercell.", "The conductivity is the lattice's alone, with three-phonon, four-phonon and natural isotope scattering, and is a mean over directions unless one is named. Relaxation times were summed over a mesh of 29,791 wavevectors, except in the three lowest branches, which our own script summed over 6,000 distinct ones that crowd towards Γ. There the three- and four-phonon rates are interpolated, with the three-phonon ones near Γ calculated on meshes two and four times as fine. For longer waves than were calculated, both are taken to fall as the square of the frequency. What the full solution of the Boltzmann equation adds to the relaxation times' result was taken from a mesh of 9,261 wavevectors, and the tunnelling between branches was added."], "known_error": "This method missed our pass mark against measurements at 300 K. For 11 impurities that give few free carriers, r²SCAN's added thermal resistivity is typically off by a factor of 1.6, either way, where the mark was 1.5. The worst three are off by 2.5 to 3, and the conductivity itself typically by 22%. Of 21 pairs of their samples that differ clearly, 15 are in the right order. A twelfth impurity gave no result. No interstitial is in that check. It's much worse for dopants that give free carriers. For five in Si, 3C-SiC and GaN, the measured added resistivity is typically four times r²SCAN's, and can be far more, probably because the carriers' own scattering is left out. So these values aren't those of a crystal with that many free carriers. The change in the force constants is cut off beyond the nearest atoms, in every method alike. Against r²SCAN's own forces for a frozen sound wave, on ten dopants, that put the bonds' part of the scattering off by about 10% in the middle of the acoustic band, and by a typical factor of 1.5 (2.7 at worst) at the lowest frequencies tested, either way. Against published calculations of 12 defects, r²SCAN's added resistivity is within 40% for nine. For three shallow dopants it's about two to four times smaller than theirs, which we haven't explained."}, "results": {"r²SCAN": {"mean_conductivity_at_300_K_without_free_carriers_W_per_m_K": {"pure": 2250, "1e17 per cm³": 2240, "1e18 per cm³": 2180, "1e19 per cm³": 1770, "1e20 per cm³": 894, "1e21 per cm³": 290}, "defects_per_cm3_that_lower_it_by": {"a tenth": 3.6e+18, "half": 5.4e+19}, "with_1e20_defects_per_cm3": {"fall_at_300_K_percent": 60, "added_thermal_resistivity_at_300_K_m_K_per_kW": 0.67, "conductivity_at_300_K_with_part_of_the_scattering_W_per_m_K": {"the change of the bonds alone, as if the guest had no mass": 575}, "other_conductivities_W_per_m_K": {"at 200 K": {"pure": 4770, "with_defects": 1570}, "at 400 K": {"pure": 1540, "with_defects": 673}, "at 600 K": {"pure": 964, "with_defects": 503}, "with boundaries that limit free paths to 20 nm, at 300 K": {"pure": 77.9, "with_defects": 64.8}, "with boundaries that limit free paths to 100 nm, at 300 K": {"pure": 314, "with_defects": 195}, "with boundaries that limit free paths to 1000 nm, at 300 K": {"pure": 1220, "with_defects": 507}}, "below_which_half_of_the_heat_is_carried_by_relaxation_times_at_300_K": {"frequency_THz": {"pure": 14}, "free_path_nm": {"pure": 500}}, "mean_scattering_rates_of_phonons_at_300_K_per_ns": {"4 THz": {"by_the_defects": 0.98, "by_their_bonds_alone": 1.3, "in_the_pure_crystal": 4.3}, "6 THz": {"by_the_defects": 0.94, "by_their_bonds_alone": 60, "in_the_pure_crystal": 8.7}, "8 THz": {"by_the_defects": 2.3, "by_their_bonds_alone": 170, "in_the_pure_crystal": 13}, "12 THz": {"by_the_defects": 13, "by_their_bonds_alone": 51, "in_the_pure_crystal": 19}, "16 THz": {"by_the_defects": 84, "by_their_bonds_alone": 92, "in_the_pure_crystal": 21}, "24 THz": {"by_the_defects": 110, "by_their_bonds_alone": 120, "in_the_pure_crystal": 40}}}, "lowest_resonance": {"frequency_THz": 2.4}, "the_guest's_neighbours": [{"to": "1 C", "distance_Å": 1.28, "stretching_constant_eV_per_Å2": 29.4}, {"to": "1 C", "distance_Å": 1.66, "stretching_constant_eV_per_Å2": 7.3}, {"to": "1 C", "distance_Å": 2.02, "stretching_constant_eV_per_Å2": 10.1}, {"to": "2 C", "distance_Å": 2.03, "stretching_constant_eV_per_Å2": 12.8}], "principal_stiffnesses_against_moving_that_atom_alone_eV_per_Å2": {"F": [4.8, 4.8, 83.9]}}, "HSE06": {"mean_conductivity_at_300_K_without_free_carriers_W_per_m_K": {"pure": 2510, "1e17 per cm³": 2500, "1e18 per cm³": 2440, "1e19 per cm³": 2010, "1e20 per cm³": 1020, "1e21 per cm³": 316}, "defects_per_cm3_that_lower_it_by": {"a tenth": 3.9e+18, "half": 5.8e+19}, "with_1e20_defects_per_cm3": {"fall_at_300_K_percent": 59, "added_thermal_resistivity_at_300_K_m_K_per_kW": 0.58, "conductivity_at_300_K_with_part_of_the_scattering_W_per_m_K": {"the change of the bonds alone, as if the guest had no mass": 614}, "other_conductivities_W_per_m_K": {"at 200 K": {"pure": 5440, "with_defects": 1740}, "at 400 K": {"pure": 1700, "with_defects": 766}, "at 600 K": {"pure": 1060, "with_defects": 570}, "with boundaries that limit free paths to 20 nm, at 300 K": {"pure": 79.3, "with_defects": 66.9}, "with boundaries that limit free paths to 100 nm, at 300 K": {"pure": 323, "with_defects": 206}, "with boundaries that limit free paths to 1000 nm, at 300 K": {"pure": 1300, "with_defects": 553}}, "below_which_half_of_the_heat_is_carried_by_relaxation_times_at_300_K": {"frequency_THz": {"pure": 14}, "free_path_nm": {"pure": 580}}, "mean_scattering_rates_of_phonons_at_300_K_per_ns": {"4 THz": {"by_the_defects": 0.83, "by_their_bonds_alone": 2.5, "in_the_pure_crystal": 3.3}, "6 THz": {"by_the_defects": 0.87, "by_their_bonds_alone": 380, "in_the_pure_crystal": 6.9}, "8 THz": {"by_the_defects": 2.1, "by_their_bonds_alone": 140, "in_the_pure_crystal": 11}, "12 THz": {"by_the_defects": 12, "by_their_bonds_alone": 47, "in_the_pure_crystal": 17}, "16 THz": {"by_the_defects": 78, "by_their_bonds_alone": 88, "in_the_pure_crystal": 19}, "24 THz": {"by_the_defects": 100, "by_their_bonds_alone": 110, "in_the_pure_crystal": 38}}}, "the_guest's_neighbours": [{"to": "1 C", "distance_Å": 1.27, "stretching_constant_eV_per_Å2": 40.1}, {"to": "1 C", "distance_Å": 1.65, "stretching_constant_eV_per_Å2": 11.4}, {"to": "1 C"}, {"to": "2 C", "distance_Å": 1.98, "stretching_constant_eV_per_Å2": 14.0}], "principal_stiffnesses_against_moving_that_atom_alone_eV_per_Å2": {"F": [4.7, 4.9, 96.3]}}, "PBEsol": {"mean_conductivity_at_300_K_without_free_carriers_W_per_m_K": {"pure": 2220, "1e17 per cm³": 2210, "1e18 per cm³": 2140, "1e19 per cm³": 1740, "1e20 per cm³": 851, "1e21 per cm³": 258}, "defects_per_cm3_that_lower_it_by": {"a tenth": 3.4e+18, "half": 5.2e+19}, "with_1e20_defects_per_cm3": {"fall_at_300_K_percent": 62, "added_thermal_resistivity_at_300_K_m_K_per_kW": 0.73, "conductivity_at_300_K_with_part_of_the_scattering_W_per_m_K": {"the change of the bonds alone, as if the guest had no mass": 614}, "other_conductivities_W_per_m_K": {"at 200 K": {"pure": 4770, "with_defects": 1400}, "at 400 K": {"pure": 1510, "with_defects": 658}, "at 600 K": {"pure": 934, "with_defects": 497}, "with boundaries that limit free paths to 20 nm, at 300 K": {"pure": 79.5, "with_defects": 66.3}, "with boundaries that limit free paths to 100 nm, at 300 K": {"pure": 319, "with_defects": 198}, "with boundaries that limit free paths to 1000 nm, at 300 K": {"pure": 1210, "with_defects": 500}}, "below_which_half_of_the_heat_is_carried_by_relaxation_times_at_300_K": {"frequency_THz": {"pure": 14}, "free_path_nm": {"pure": 490}}, "mean_scattering_rates_of_phonons_at_300_K_per_ns": {"4 THz": {"by_the_defects": 4.9, "by_their_bonds_alone": 0.55, "in_the_pure_crystal": 4.1}, "6 THz": {"by_the_defects": 2.4, "by_their_bonds_alone": 5.9, "in_the_pure_crystal": 8.2}, "8 THz": {"by_the_defects": 2.9, "by_their_bonds_alone": 160, "in_the_pure_crystal": 13}, "12 THz": {"by_the_defects": 15, "by_their_bonds_alone": 140, "in_the_pure_crystal": 19}, "16 THz": {"by_the_defects": 92, "by_their_bonds_alone": 110, "in_the_pure_crystal": 22}, "24 THz": {"by_the_defects": 110, "by_their_bonds_alone": 110, "in_the_pure_crystal": 42}}}, "the_guest's_neighbours": [{"to": "1 C", "distance_Å": 1.31, "stretching_constant_eV_per_Å2": 19.3}, {"to": "1 C", "distance_Å": 1.62, "stretching_constant_eV_per_Å2": 4.4}, {"to": "1 C"}, {"to": "2 C", "distance_Å": 1.98, "stretching_constant_eV_per_Å2": 13.6}], "principal_stiffnesses_against_moving_that_atom_alone_eV_per_Å2": {"F": [4.2, 6.0, 69.7]}}}, "structure": {"host": {"cell_in_Å": {"r²SCAN": {"a": 3.561}, "HSE06": {"a": 3.543}, "PBEsol": {"a": 3.555}}, "sites_in_r²SCAN": [["C", "8a", 0.125, 0.125, 0.125]], "origin_choice": 2, "starting_structure": "a measured one from the Crystallography Open Database"}, "the_guest's_place_in_r²SCAN_as_fractions_of_the_cell": [0.992, 0.036, 0.992], "nearby_atoms_in_r²SCAN_in_Å_from_the_guest_with_x_along_a_and_y_in_the_plane_of_a_and_b": [["F", 0.0, 0.0, 0.0], ["C", 0.79, 0.64, 0.79], ["C", -0.9, -1.07, -0.9], ["C", -1.42, 0.23, -1.42], ["C", 1.49, 1.33, -0.34], ["C", -0.34, 1.33, 1.49], ["C", 1.47, -0.5, 1.47], ["C", 0.4, -1.57, -1.4], ["C", -1.4, -1.57, 0.4], ["C", 0.49, 2.09, -1.27], ["C", -1.27, 2.09, 0.49], ["C", -0.43, 1.17, -2.18], ["C", -2.18, 1.17, -0.43], ["C", -1.27, 0.33, 2.25], ["C", 2.25, 0.33, -1.27], ["C", 1.33, -0.58, -2.18], ["C", -2.18, -0.58, 1.33], ["C", 0.48, -1.43, 2.25], ["C", 2.25, -1.43, 0.48], ["C", 1.33, -2.34, -0.43], ["C", -0.43, -2.34, 1.33]]}, "notes": {"on all the methods": ["These values are for this defect alone, spread at random, with no clusters or precipitates. The higher concentrations may be far more than the crystal can dissolve.", "A charged defect comes with free carriers or with other defects that balance its charge, and their own scattering is left out, as is any heat that carriers conduct. For a shallow dopant, the free carriers can scatter more than the dopant does.", "Spin–orbit coupling is left out.", "In r²SCAN, the added resistivity at 1e20 per cm³ changes by 0.65% without the finest mesh of wavevectors, by relaxation times, and by 3.1% if the second neighbours' own force constants come from the strain alone.", "In the small supercell, one k-point leaves a force of up to 0.30 eV/Å in r²SCAN on the structure that was relaxed with several. So the defect feels its periodic images strongly there, and the other methods' differences from r²SCAN are less sure.", "The pure crystal's own force constants and scattering rates were calculated once beforehand, in 65 core-hours, which the runs below leave out.", "VASP prints its BRMIX warning once in a charged cell's first, rough run, since that starts from neutral atoms' density. That one is harmless."], "on r²SCAN": ["The guest is held so loosely that it would move by 0.23 Å (root mean square) along its softest direction at 300 K, against 0.03 Å in the pure crystal. Harmonic force constants describe that poorly, so these values are rough.", "Left free, it lost some of the symmetry of r²SCAN's structure in the small supercell, but gained under 1 meV by that. The single k-point lacks that symmetry too and is the likely cause, so it was relaxed again with the symmetry held, and that is the structure used."], "on HSE06": ["The guest is held so loosely that it would move by 0.28 Å (root mean square) along its softest direction at 300 K, against 0.03 Å in the pure crystal. Harmonic force constants describe that poorly, so these values are rough.", "Left free, it lost some of the symmetry of r²SCAN's structure in the small supercell, but gained under 1 meV by that. The single k-point lacks that symmetry too and is the likely cause, so it was relaxed again with the symmetry held, and that is the structure used."], "on PBEsol": ["The guest is held so loosely that it would move by 0.19 Å (root mean square) along its softest direction at 300 K, against 0.03 Å in the pure crystal. Harmonic force constants describe that poorly, so these values are rough.", "Left free, it lost some of the symmetry of r²SCAN's structure in the small supercell, but gained only 3 meV by that. The single k-point lacks that symmetry too and is the likely cause, so it was relaxed again with the symmetry held, and that is the structure used."]}, "run_times": ["r²SCAN relaxation in VASP, 2 runs (65 atoms): 67 to 309 s each on 32 vCPUs (AMD EPYC).", "r²SCAN relaxation in VASP, 3 runs (65 to 217 atoms): 34 to 1,262 s each on 16 vCPUs (AMD EPYC, Intel Xeon).", "r²SCAN force constants in VASP, 5 runs (65 to 217 atoms): 940 to 2,100 s each on 16 vCPUs (AMD EPYC, Intel Xeon).", "the change in the force constants, and the supercell's stability, 4 runs: 1 to 2 s each on 4 vCPUs (AMD EPYC, Intel Xeon).", "the change in the force constants, matched between the supercells, 3 runs: 2 s each on 4 vCPUs (AMD EPYC, Intel Xeon).", "the T-matrix, and the Boltzmann equation in phono3py, 3 runs: 319 to 385 s each on 16 vCPUs (AMD EPYC).", "the scattering's phase shifts, for any resonances, 3 runs: 79 to 99 s each on 16 vCPUs (AMD EPYC, Intel Xeon).", "HSE06 relaxation in VASP, 2 runs (65 atoms): 115 to 289 s each on 16 vCPUs (AMD EPYC, Intel Xeon).", "HSE06 force constants in VASP (65 atoms): 1,173 s on 16 vCPUs (Intel Xeon).", "PBEsol relaxation in VASP, 2 runs (65 atoms): 73 to 85 s each on 16 vCPUs (AMD EPYC).", "PBEsol force constants in VASP (65 atoms): 353 s on 16 vCPUs (Intel Xeon)."]}